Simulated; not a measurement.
{"material": "amorphous SiO₂/largely crystalline HfO₂ with an oxide layer of 50% Mg and 50% Sc, at 10.9×10¹⁴ cations/cm²", "family": "thinner and thicker dipole layers between amorphous silica and largely crystalline hafnia", "design": {"dopant": "Sc", "codopant": "Mg", "share": 50, "cations": 12}, "added_cations_1e14_per_cm2": {"Mg": 5.44, "Sc": 5.44}, "method": "Learned potentials made this structure. NEP89 quenched the two films, and PET-MAD relaxed them, and then, with every mass set to 25 u, melted the middle of the stack at 5000 K, held it at 3200 K for 4.5 ps, cooled it to 1400 K in 9 ps and then to 100 K, and relaxed it. r²SCAN at 500 eV (PAW, Γ point, dipole correction) then relaxed it for up to 12 steps, towards 0.12 eV/Å. Atoms tagged 0 stayed where the potentials put them, and those tagged 2 moved as one body. The undoped stacks' and crystalline oxides' values were calculated beforehand in the DFT code, with the same PAW files. A threshold shift is the vacuum step of a blank, which is the same stack with a layer of HfO₂, less this stack's. The blank's layer has as many cations as this one. What HSE06 adds to the blank is taken from a blank with eight. No cell was tested for whether bonds still join the silica to the hafnia.", "check_against_measurements": "At this dose the method failed its check. With La, Al and Y, mean shifts from the blank were 0.37 V off, where predicting no shift gives 0.29, though the three came out in the measured order. From the stack with no layer, which wasn't the check's zero, they were 0.20 V off. The measured values were interpolated or scaled from other doses, and the other elements and quantities are unchecked at this one. Measured with Mg alone, in other stacks: −0.2 V (Ritzenthaler et al., ICICDT 2015) and −0.5 V (Sato et al., VLSI Symposium 2008), both at unknown doses. Measured with Sc alone, in other stacks: −0.05 V for a whole film of its oxide, with fixed charge taken out (Adachi et al., ECS Transactions 11(4), 157, 2007).", "limits": "There is no silicon channel, gate metal or fixed charge, and the layer was put at the interface by hand. The potentials have no explicit long-range electrostatics. PET-MAD's energies favour large dipoles more than r²SCAN's do, so it probably exaggerates differences between layers. The slab's free faces can set its gap. The melt's height is fixed by an assumed volume for each oxide, which the added thickness mostly repeats.", "note": "This is one small glass. Its step scatters from glass to glass by 0.6 to 1.2 V, depending on the layer, so only the mean of many is a prediction. A state's shares are as the DFT code divides it among the atoms, and another division would give other shares.", "zero_of_the_shifts": "The blank only adds HfO₂ to HfO₂, which should shift nothing, yet its vacuum step lies 0.41 ± 0.05 V from that of the stack with no layer, for an unknown cause. So the zero of these shifts is unsure by about that much, and those from the blank were mostly more negative than the measured ones.", "threshold_shift_of_all_cells_V": {"mean": -0.558, "standard_error": 0.078, "cells": 127, "mean_from_the_stack_with_no_layer": -0.146}, "r2SCAN": {"vacuum_step_hafnia_less_silica_eV": -0.507, "slab_gap_eV": 4.294, "highest_filled_state_shares": {"O": 0.95, "Si": 0.0, "Hf": 0.04, "Sc": 0.0, "Mg": 0.0}, "lowest_empty_state_shares": {"O": 0.61, "Si": 0.24, "Hf": 0.03, "Sc": 0.08, "Mg": 0.05}, "threshold_shift_V": -1.269, "largest_force_left_eV_per_angstrom": 0.271, "dopants": {"Mg": {"effective_coordination_number": 4.34, "oxygen_bond_angstrom": 2.044, "share_of_its_oxygens_on_Si": 0.5, "share_of_its_oxygens_on_Hf": 0.59}, "Sc": {"effective_coordination_number": 4.71, "oxygen_bond_angstrom": 2.056, "share_of_its_oxygens_on_Si": 0.28, "share_of_its_oxygens_on_Hf": 0.76}}, "Si_O_Si_bridges": 40, "oxygens_on_one_Si": 15, "O_O_bonds": 0}, "structure_from_the_learned_potentials": {"cell_angstrom": [10.5, 10.5, 29.0], "elements": "O Si O Si O O O O O O Si O Si O O O O Si O Si O O O Si O O Si O O O O Si Si Si O O Si O Si O O O O O O O Si Si Si O Si O Si Si O Si O O O O Si O Si Si O O O O O O Si O O Hf O O O O O O O Hf O O Hf O O Hf Hf Hf Hf O O O O O Hf O O O O O Hf O Hf Hf Hf O Hf O Hf Hf O O O Hf O Hf Hf O O O O Hf O O O O O O Hf O O Hf O O Hf O O Hf Hf O O O O O O Sc Sc O O O Sc Mg Mg O Sc O O Mg O O Sc Mg Mg O O Mg Sc O O", "tags": "100011000101101101011011100110011111000111001110001001111000010000000100112112122211122211122211212112212121122112112112212212222112221121122211111111111111111111111111111", "positions_angstrom": [[0.715, 5.764, 12.722], [8.499, 0.38, 6.477], [6.005, 5.307, 8.069], [9.253, 5.872, 7.012], [6.457, 1.731, 12.188], [6.924, 3.35, 10.004], [2.183, 1.842, 8.258], [8.112, 10.235, 7.92], [0.698, 2.908, 6.337], [6.454, 8.856, 9.16], [9.8, 2.844, 7.184], [7.605, 6.857, 10.512], [0.988, 1.732, 9.423], [5.594, 0.103, 7.45], [0.45, 3.149, 13.379], [8.64, 1.11, 10.692], [1.512, 9.627, 7.926], [6.21, 7.835, 10.362], [10.091, 1.973, 8.521], [9.078, 7.327, 9.85], [4.515, 4.37, 9.953], [7.318, 10.379, 5.465], [6.263, 0.852, 9.823], [4.238, 5.752, 10.824], [6.701, 1.5, 14.856], [7.854, 5.862, 6.179], [1.434, 7.113, 6.162], [9.517, 9.948, 12.598], [2.747, 8.768, 9.86], [1.994, 0.681, 5.897], [9.397, 4.352, 7.55], [1.19, 6.663, 11.471], [9.5, 10.246, 11.061], [10.213, 4.524, 13.094], [9.743, 7.609, 14.883], [4.921, 6.941, 9.945], [5.011, 2.874, 6.262], [5.503, 6.865, 5.962], [4.252, 7.87, 5.969], [9.142, 8.925, 10.15], [0.634, 0.047, 10.375], [1.38, 2.474, 10.742], [9.069, 6.907, 8.275], [4.816, 9.271, 5.254], [10.422, 6.61, 10.433], [1.339, 8.254, 11.866], [3.785, 7.668, 16.047], [2.5, 8.381, 8.318], [2.096, 2.129, 6.653], [8.59, 2.023, 6.454], [1.956, 9.546, 11.071], [5.71, 4.23, 5.681], [5.738, 3.947, 8.945], [8.695, 6.383, 14.911], [7.966, 6.012, 16.297], [7.155, 1.858, 10.756], [2.628, 6.048, 10.973], [1.685, 7.072, 7.782], [0.053, 6.23, 6.044], [9.991, 10.393, 6.171], [1.025, 9.971, 6.396], [2.662, 7.222, 17.183], [6.66, 10.376, 8.632], [6.28, 5.552, 6.468], [3.852, 8.416, 7.436], [5.303, 1.534, 5.38], [3.381, 3.003, 6.228], [5.571, 2.79, 7.806], [1.128, 8.597, 5.568], [2.824, 0.064, 11.93], [5.718, 0.02, 5.827], [2.946, 6.941, 5.477], [1.287, 2.918, 16.792], [6.0, 10.335, 15.799], [6.375, 9.311, 21.927], [7.833, 9.45, 16.065], [2.89, 4.819, 18.292], [6.372, 4.064, 21.928], [2.766, 8.164, 14.833], [8.125, 3.738, 23.739], [8.125, 8.989, 23.74], [4.623, 5.178, 22.221], [4.66, 5.266, 20.117], [1.113, 0.009, 20.063], [8.194, 4.553, 17.996], [9.874, 9.312, 21.923], [1.131, 1.296, 23.686], [8.123, 10.427, 22.213], [0.938, 4.051, 18.44], [2.832, 1.079, 19.594], [8.24, 9.699, 18.045], [9.877, 1.337, 21.732], [4.625, 1.296, 23.686], [2.871, 4.065, 21.928], [4.312, 1.165, 15.68], [6.508, 0.379, 17.813], [4.625, 10.426, 22.214], [4.625, 0.218, 20.135], [1.122, 3.736, 23.746], [1.436, 2.546, 19.656], [5.432, 9.562, 14.064], [6.374, 6.588, 21.737], [2.873, 7.842, 23.318], [6.647, 3.229, 18.994], [2.873, 2.589, 23.313], [4.85, 4.156, 18.4], [9.874, 2.591, 23.314], [1.352, 7.851, 19.558], [0.441, 1.164, 16.147], [1.119, 8.989, 23.74], [1.124, 5.176, 22.221], [10.028, 6.79, 19.582], [0.87, 9.58, 16.14], [2.876, 1.342, 21.726], [8.11, 0.462, 19.934], [2.908, 6.606, 19.427], [4.62, 3.736, 23.742], [6.23, 6.871, 19.638], [5.126, 2.736, 14.525], [9.877, 4.061, 21.927], [8.117, 1.299, 23.684], [1.058, 5.396, 20.1], [1.13, 6.548, 23.69], [1.123, 10.428, 22.213], [4.45, 9.085, 16.554], [2.878, 6.592, 21.734], [2.872, 9.316, 21.931], [9.873, 6.588, 21.736], [8.126, 6.548, 23.692], [6.218, 5.61, 17.963], [6.244, 1.33, 19.52], [6.372, 1.338, 21.728], [4.625, 8.985, 23.74], [6.375, 7.84, 23.318], [8.164, 3.299, 16.518], [2.365, 0.487, 17.651], [9.874, 7.844, 23.316], [4.485, 7.751, 19.408], [7.338, 8.364, 19.176], [6.372, 2.59, 23.311], [8.126, 5.178, 22.219], [4.624, 6.545, 23.696], [4.214, 2.263, 18.637], [9.546, 3.258, 18.902], [9.962, 0.461, 17.928], [4.906, 6.764, 15.329], [10.081, 5.569, 17.962], [0.986, 9.399, 18.27], [8.295, 2.748, 14.719], [8.175, 5.71, 19.938], [9.407, 1.091, 15.004], [7.489, 6.653, 13.776], [2.887, 10.123, 15.472], [5.474, 10.437, 12.311], [6.132, 5.382, 15.818], [6.603, 4.116, 14.167], [1.985, 1.987, 12.716], [8.876, 4.34, 12.185], [5.949, 8.598, 11.744], [1.028, 7.68, 15.61], [1.8, 1.058, 14.655], [5.127, 5.782, 12.199], [7.093, 5.138, 12.474], [9.211, 9.579, 14.5], [3.211, 2.303, 16.818], [9.515, 4.978, 14.539], [9.763, 8.33, 18.278], [5.615, 7.633, 13.537], [10.028, 1.521, 19.698], [4.73, 3.791, 16.288], [3.712, 2.731, 13.216]]}, "structure_after_r2SCAN": {"cell_angstrom": [10.5, 10.5, 29.0], "elements": "O Si O Si O O O O O O Si O Si O O O O Si O Si O O O Si O O Si O O O O Si Si Si O O Si O Si O O O O O O O Si Si Si O Si O Si Si O Si O O O O Si O Si Si O O O O O O Si O O Hf O O O O O O O Hf O O Hf O O Hf Hf Hf Hf O O O O O Hf O O O O O Hf O Hf Hf Hf O Hf O Hf Hf O O O Hf O Hf Hf O O O O Hf O O O O O O Hf O O Hf O O Hf O O Hf Hf O O O O O O Sc Sc O O O Sc Mg Mg O Sc O O Mg O O Sc Mg Mg O O Mg Sc O O", "tags": "100011000101101101011011100110011111000111001110001001111000010000000100112112122211122211122211212112212121122112112112212212222112221121122211111111111111111111111111111", "positions_angstrom": [[0.816, 5.836, 12.656], [8.499, 0.38, 6.477], [6.005, 5.307, 8.069], [9.253, 5.872, 7.012], [6.234, 1.811, 12.108], [6.919, 3.337, 9.965], [2.183, 1.842, 8.258], [8.112, 10.235, 7.92], [0.698, 2.908, 6.337], [6.474, 8.831, 9.046], [9.8, 2.844, 7.184], [7.614, 6.943, 10.476], [0.987, 1.76, 9.399], [5.594, 0.103, 7.45], [0.266, 3.252, 13.231], [8.58, 1.157, 10.734], [1.512, 9.627, 7.926], [6.188, 7.862, 10.271], [10.091, 1.973, 8.521], [9.098, 7.404, 9.823], [4.518, 4.39, 9.94], [7.318, 10.379, 5.465], [6.226, 0.799, 9.855], [4.251, 5.808, 10.754], [6.801, 1.559, 14.618], [7.854, 5.862, 6.179], [1.434, 7.113, 6.162], [9.643, 10.01, 12.541], [2.794, 8.831, 9.832], [1.994, 0.681, 5.897], [9.397, 4.352, 7.55], [1.245, 6.768, 11.423], [9.516, 10.315, 11.027], [10.17, 4.685, 12.886], [9.819, 7.711, 14.651], [4.928, 6.953, 9.812], [5.011, 2.874, 6.262], [5.503, 6.865, 5.962], [4.252, 7.87, 5.969], [9.157, 9.018, 10.088], [0.689, 0.143, 10.352], [1.345, 2.617, 10.651], [9.069, 6.907, 8.275], [4.816, 9.271, 5.254], [10.474, 6.762, 10.396], [1.401, 8.355, 11.844], [3.785, 7.82, 15.801], [2.5, 8.381, 8.318], [2.096, 2.129, 6.653], [8.59, 2.023, 6.454], [2.012, 9.621, 11.03], [5.71, 4.23, 5.681], [5.738, 3.947, 8.945], [8.697, 6.57, 14.712], [8.001, 6.198, 16.095], [7.077, 1.878, 10.758], [2.651, 6.148, 10.864], [1.685, 7.072, 7.782], [0.053, 6.23, 6.044], [9.991, 10.393, 6.171], [1.025, 9.971, 6.396], [2.621, 7.41, 16.902], [6.66, 10.376, 8.632], [6.28, 5.552, 6.468], [3.852, 8.416, 7.436], [5.303, 1.534, 5.38], [3.381, 3.003, 6.228], [5.571, 2.79, 7.806], [1.128, 8.597, 5.568], [2.978, 0.092, 11.859], [5.718, 0.02, 5.827], [2.946, 6.941, 5.477], [1.422, 3.056, 16.447], [6.015, 10.463, 15.542], [6.423, 9.47, 21.586], [7.814, 9.509, 15.766], [2.953, 4.99, 17.943], [6.421, 4.223, 21.587], [2.838, 8.118, 14.466], [8.174, 3.897, 23.398], [8.173, 9.149, 23.399], [4.671, 5.338, 21.881], [4.696, 5.409, 19.786], [1.17, 0.146, 19.737], [8.246, 4.688, 17.737], [9.922, 9.471, 21.582], [1.18, 1.455, 23.346], [8.172, 10.586, 21.873], [1.012, 4.187, 18.084], [2.868, 1.245, 19.274], [8.311, 9.817, 17.738], [9.925, 1.497, 21.392], [4.674, 1.455, 23.345], [2.919, 4.224, 21.588], [4.336, 1.286, 15.252], [6.524, 0.477, 17.489], [4.673, 10.585, 21.874], [4.668, 0.369, 19.805], [1.17, 3.895, 23.406], [1.482, 2.712, 19.335], [5.118, 9.724, 13.792], [6.422, 6.748, 21.396], [2.922, 8.001, 22.977], [6.68, 3.367, 18.729], [2.922, 2.748, 22.973], [4.896, 4.282, 18.059], [9.922, 2.751, 22.974], [1.4, 7.988, 19.265], [0.658, 1.222, 15.897], [1.168, 9.148, 23.4], [1.172, 5.336, 21.88], [10.083, 6.937, 19.238], [0.972, 9.67, 15.762], [2.925, 1.501, 21.385], [8.158, 0.589, 19.58], [2.96, 6.74, 19.116], [4.668, 3.895, 23.401], [6.278, 6.999, 19.308], [5.232, 2.827, 14.15], [9.925, 4.22, 21.587], [8.165, 1.458, 23.343], [1.108, 5.534, 19.757], [1.178, 6.708, 23.349], [1.171, 10.587, 21.872], [4.334, 9.302, 16.206], [2.927, 6.751, 21.393], [2.921, 9.476, 21.591], [9.922, 6.747, 21.396], [8.174, 6.707, 23.351], [6.264, 5.724, 17.673], [6.287, 1.466, 19.195], [6.42, 1.498, 21.387], [4.673, 9.145, 23.399], [6.423, 7.999, 22.978], [8.036, 3.492, 16.246], [2.335, 0.693, 17.377], [9.922, 8.003, 22.975], [4.548, 7.878, 19.017], [7.465, 8.454, 18.885], [6.42, 2.75, 22.971], [8.174, 5.337, 21.878], [4.672, 6.704, 23.355], [4.274, 2.39, 18.294], [9.623, 3.359, 18.505], [10.034, 0.544, 17.612], [4.986, 6.919, 15.216], [10.148, 5.703, 17.631], [1.109, 9.497, 17.925], [8.404, 2.81, 14.547], [8.234, 5.825, 19.628], [9.504, 1.196, 14.902], [7.478, 6.868, 13.605], [3.128, 10.156, 14.594], [5.152, 10.502, 11.986], [6.205, 5.456, 15.561], [6.715, 4.203, 13.854], [1.945, 2.285, 12.598], [8.971, 4.651, 11.805], [5.884, 8.687, 11.595], [1.111, 7.758, 15.367], [1.838, 1.133, 14.248], [5.156, 5.929, 12.102], [7.189, 5.352, 12.301], [9.376, 9.694, 14.441], [3.33, 2.373, 16.482], [9.403, 5.125, 14.274], [9.852, 8.458, 17.907], [5.544, 7.742, 13.383], [10.098, 1.64, 19.352], [4.85, 3.872, 15.954], [3.678, 3.023, 12.993]]}, "run_times": ["melt and quench of 2 cells with the learned potential PET-MAD, 64 runs (171 atoms): 2,186 to 6,576 s each on 4 vCPUs (AMD EPYC, Intel Xeon).", "r²SCAN relaxation, 127 runs (171 atoms): 106 to 808 s each on 16 vCPUs (AMD EPYC, Intel Xeon).", "HSE06 single point, 4 runs (171 atoms): 643 to 748 s each on 16 vCPUs (AMD EPYC)."]}